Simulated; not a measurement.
{"material": "amorphous SiO₂", "defect": "Zn in place of Si", "method": "These results are calculated by density functional theory, in the hybrid HSE06 unless a key names another functional. The film is modelled by 6 periodic cells, with no surface, which were chosen from 12 for a low energy, a wide gap and few dangling bonds. First the learned potential PET-MAD-S 1.6 quenched them from the melt at about 80 K/ps, with springs to keep hot anions from pairing. r²SCAN then aged each by keeping whichever of over 100 local disturbances lowered it, and r²SCAN+rVV10 relaxed it to zero stress. Plain r²SCAN then relaxed its atoms once more. Each site is a random Si atom of a cell. The film only relaxes about the defect, and isn't melted or annealed with it, so an impurity that was there during growth may be bonded otherwise. Our plane-wave PAW DFT code relaxed each charge at fixed volume and spin, first in r²SCAN (500 eV) from distorted starts and from the neighbouring charges' structures, and then in HSE06 (450 eV) from the best of those, at the k-point (¼, ¼, ¼), with Γ too for the band edges. Spin–orbit coupling and zero-point motion are left out. Charged cells have Kumagai and Oba's correction, and vertical levels that of Gake et al., both in our own code, with the film's dielectric constants from perturbation theory in r²SCAN, at Γ in one to three of its cells. A carrier that is trapped away from the defect gets a point charge of its own, even in a neutral cell. Where such a neutral has one pair and no spin, the defect's point charge is shifted by the dipole of the ions' moves. With a distant carrier the correction is rough, and can be off by more than the error stated below.", "known_error": "In our tests, mostly on vacancies, H and main-group guests in oxides and nitrides, a site's thermodynamic level in HSE06 moved by 0.05 eV in VASP at the same structures (root mean square), by 0.2 in a cell four times as large, and by 0.2 with 60% more starts, which moved a mean of six sites by 0.1. Most hardly moved, and a few by 1 eV or more. Those starts moved HSE06's vertical levels by 0.4 eV, and formation energies in both HSE06 and r²SCAN by 0.2, apart from two sites in Si₃N₄. Where we compared them, HSE06's gaps of such cells lay from about 1.5 eV under measured ones (SiO₂ and AlN) to about 1 over (Nb₂O₅), so whether a level near an edge is in a real film's gap isn't settled.", "check_against_measurements": "In HSE06, eleven vertical levels in amorphous oxides were 0.9 eV from measured absorption, photoemission and detrapping energies (root mean square), which misses our bar of 0.6, though an absorption also has the attraction that these leave out. The error in a change was 1.2 eV, against 2.1 for predicting none. HSE06's thermodynamic levels in two silicate glasses failed against redox potentials in melts: under 80% of pairs were in order, and changes were worse than predicting none. A melt compensates each charge and these cells don't, and the errors follow the defect's charge, by about 1 eV for each unit.", "warnings": ["Some of these results are doubtful; see the notes after them."], "definitions": "A level is the Fermi level at which two relaxed charges are equal in energy, whatever barrier lies between them. A vertical level keeps the atoms of its first charge, and has no attraction between electron and hole. Each method's edges are its own highest filled and lowest empty levels of the same cell with nothing added. They can be tail states, and they and the film's own traps can lie on the miscoordinated atoms that a fast quench leaves. U is the level at which a charge gains an electron less that at which it loses one. It is given only at sites where every carrier is on or beside the defect, and the spin on the Zn changes in both steps with no bond between anions made or broken, so its mean needn't be the difference of the mean levels. A carrier counts as spread if under about half of it lies in a sphere of 15 atoms' volume. So small a cell can't hold a shallow, hydrogen-like state. A state with no unpaired electron is spin-restricted. Each method has its own state of each charge, which is the lowest that it found before any correction, except that one with a spread carrier has to be 0.7 eV lower to count, and one with a carrier trapped elsewhere 0.5 eV. Charges that weren't tried can be lower, as the film itself can trap further carriers. A bond is any contact within 0.45 Å of the covalent radii's sum that no third atom bridges at over 80°. But two cations, or two anions, that have two N or O neighbours in common count as bonded only if they share a filled orbital near the gap. Formation energies have the Fermi level at the method's own valence edge, and exchange atoms with hcp Zn and Si. They leave out what the glass itself gained, where undoing the defect shows a gain. If the Zn held all the change, its formal valence would be the charge plus 4.", "charges_tried": ["0", "−1", "−2"], "sites": 6, "levels": [{"charges": "0/−1", "above_valence_edge_in_hse06_ev": {"mean": 3.24, "standard_deviation": 0.33, "sites": 6}, "below_conduction_edge_in_hse06_ev": {"mean": 4.25, "standard_deviation": 0.31, "sites": 6}, "above_valence_edge_by_site_in_hse06_ev": [3.58, 3.26, 2.92, 3.51, 3.38, 2.78], "above_valence_edge_in_r2scan_ev": {"mean": 2.07, "standard_deviation": 0.35, "sites": 6}, "notes_on_hse06": ["At all 6 sites the spin changes on the atoms beside the Zn, and hardly on the Zn itself."]}, {"charges": "−1/−2", "above_valence_edge_in_hse06_ev": {"mean": 3.94, "standard_deviation": 0.36, "sites": 6}, "below_conduction_edge_in_hse06_ev": {"mean": 3.55, "standard_deviation": 0.35, "sites": 6}, "above_valence_edge_by_site_in_hse06_ev": [4.05, 3.9, 3.49, 3.81, 3.84, 4.57], "above_valence_edge_in_r2scan_ev": {"mean": 3.19, "standard_deviation": 0.36, "sites": 6}, "notes_on_hse06": ["At all 6 sites the spin changes on the atoms beside the Zn, and hardly on the Zn itself."]}], "vertical_levels": [{"from_charge": "0", "to_charge": "−1", "above_valence_edge_in_hse06_ev": {"mean": 7.99, "standard_deviation": 0.11, "sites": 6}, "below_conduction_edge_in_hse06_ev": {"mean": -0.5, "standard_deviation": 0.1, "sites": 6}, "above_valence_edge_by_site_in_hse06_ev": [8.07, 8.08, 7.89, 8.12, 7.89, 7.88], "notes_on_hse06": ["At all 6 sites it lies within the conduction band."]}, {"from_charge": "−1", "to_charge": "0", "above_valence_edge_in_hse06_ev": {"mean": 1.11, "standard_deviation": 0.14, "sites": 6}, "below_conduction_edge_in_hse06_ev": {"mean": 6.39, "standard_deviation": 0.14, "sites": 6}, "above_valence_edge_by_site_in_hse06_ev": [1.18, 1.06, 0.94, 1.28, 0.96, 1.22]}, {"from_charge": "−1", "to_charge": "−2", "above_valence_edge_in_hse06_ev": {"mean": 5.98, "standard_deviation": 0.31, "sites": 6}, "below_conduction_edge_in_hse06_ev": {"mean": 1.51, "standard_deviation": 0.3, "sites": 6}, "above_valence_edge_by_site_in_hse06_ev": [6.42, 5.92, 5.48, 6.17, 5.98, 5.91]}, {"from_charge": "−2", "to_charge": "−1", "above_valence_edge_in_hse06_ev": {"mean": 2.77, "standard_deviation": 0.38, "sites": 6}, "below_conduction_edge_in_hse06_ev": {"mean": 4.72, "standard_deviation": 0.38, "sites": 6}, "above_valence_edge_by_site_in_hse06_ev": [2.8, 2.64, 2.44, 2.63, 2.61, 3.52]}], "states_in_hse06": [{"charge": "0", "sites_by_where_its_carriers_lie": {"on or beside the defect": 6}, "sites_where_it_is_the_lowest_of_the_charges_tried_somewhere_in_the_gap": 6, "sites_by_unpaired_electrons": {"0": 6}, "sites_with_a_new_bond_between_anions": {"O–O": 6}, "bonds_of_the_added_Zn": {"O": {"mean_number": 3.2, "mean_length_angstrom": 1.95}}, "formation_energy_in_r2scan_ev": {"mean": 8.29, "standard_deviation": 0.32, "sites": 6}}, {"charge": "−1", "sites_by_where_its_carriers_lie": {"on or beside the defect": 6}, "sites_where_it_is_the_lowest_of_the_charges_tried_somewhere_in_the_gap": 6, "sites_by_unpaired_electrons": {"1": 6}, "sites_by_element_with_most_spin": {"O": 6}, "spin_on_the_added_Zn_where_the_state_has_unpaired_electrons": {"mean": 0.0, "standard_deviation": 0.01, "sites": 6}, "bonds_of_the_added_Zn": {"O": {"mean_number": 4.0, "mean_length_angstrom": 1.94}}, "formation_energy_in_r2scan_ev": {"mean": 10.36, "standard_deviation": 0.54, "sites": 6}}, {"charge": "−2", "sites_where_it_is_the_lowest_of_the_charges_tried_somewhere_in_the_gap": 6, "sites_by_unpaired_electrons": {"0": 6}, "bonds_of_the_added_Zn": {"O": {"mean_number": 4.0, "mean_length_angstrom": 1.94}}, "formation_energy_in_r2scan_ev": {"mean": 13.55, "standard_deviation": 0.4, "sites": 6}}], "film": {"cells": 6, "atoms_in_a_cell": {"O": 72, "Si": 36}, "atoms_of_all_its_cells_by_number_of_bonds_in_r2scan": {"O": {"2": 432}, "Si": {"4": 216}}, "density_in_r2scan_rvv10_g_per_cm3": 2.26, "static_dielectric_constant_in_r2scan": 3.8, "electronic_dielectric_constant_in_r2scan": 2.14, "gap_in_hse06_ev": 7.49, "gap_in_r2scan_ev": 6.37, "cells_found_to_trap_one_hole_stably_with_nothing_added_in_hse06": "2 of 6", "cells_found_to_trap_one_electron_stably_with_nothing_added_in_hse06": "1 of 6"}, "notes_on_the_results": {"warnings": ["HSE06 often shares a hole between two O in silica, as at five of our six sites of Al there, where spin resonance finds it on one."]}, "run_times": ["a batch of r²SCAN relaxations in our DFT code, 75 runs (108 atoms): 15 to 765 s each on 16 vCPUs (AMD EPYC, Intel Xeon).", "a batch of r²SCAN single points in our DFT code, 6 runs (108 atoms): 9 to 12 s each on 16 vCPUs (AMD EPYC).", "a batch of HSE06 relaxations in our DFT code, 42 runs (108 atoms): 73 to 1,760 s each on 16 vCPUs (AMD EPYC).", "a batch of HSE06 single points in our DFT code, 12 runs (108 atoms): 28 to 858 s each on 16 vCPUs (AMD EPYC).", "a further HSE06 relaxation in our DFT code, 5 runs (108 atoms): 85 to 228 s each on 16 vCPUs (Intel Xeon).", "a further r²SCAN relaxation in our DFT code, 3 runs: 110 to 251 s each on 8 vCPUs (Intel Xeon).", "a further HSE06 relaxation in our DFT code, 3 runs: 280 to 447 s each on 8 vCPUs (Intel Xeon).", "a further r²SCAN relaxation in our DFT code, 4 runs (108 atoms): 271 to 392 s each on 4 vCPUs (Intel Xeon).", "a further r²SCAN relaxation in our DFT code (108 atoms): 187 s on 16 vCPUs (Intel Xeon).", "a further HSE06 single point in our DFT code (108 atoms): 777 s on 8 vCPUs (Intel Xeon)."]}